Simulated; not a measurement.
{"formula": "Pr2Co3Ge5", "space_group": "Ibam", "property": "magnetic moments under pressure", "method": {"name": "r²SCAN, from cells of slightly less and more volume with the shape and atoms relaxed, at 0 K", "program": "our DFT code", "known_error": "In our tests of r²SCAN on three strongly magnetic metals, the net moment's fall with pressure was within 12% of the measured one in two of them, but three times too small in YFe₂, and in 29 crystals whose d ln m/d ln V was 1 or more, another meta-GGA found no magnetic order in half, and typically differed by a factor of two in the rest; none of those tests used our PAW files with 4f in the core."}, "notes": ["The remaining notes are on the crystal's structure and ground state.", "Pr is calculated as trivalent, with its 4f electrons held in the core, so their moment and levels are left out. Its PAW file is pslibrary's, regenerated with an added f projector that was set by agreement with VASP.", "r²SCAN puts the magnetic metals Cr, Fe and Co too low in energy beside many of their compounds, so one that has been made can seem unstable, most of all where that element is among its competing phases.", "r²SCAN can give a metal moments that are too large, or that the real one lacks, and can choose the wrong order."], "caution": "The crystal's structure or ground state is in some doubt; see the notes after the results.", "structure": {"cell": {"a": 9.754, "b": 11.865, "c": 5.92}, "sites": [["Pr", "8j", 0.2394, 0.3676, 0], ["Co", "4a", 0, 0, 0.25], ["Co", "8j", 0.1079, 0.6353, 0], ["Ge", "4b", 0.5, 0, 0.25], ["Ge", "8g", 0, 0.2377, 0.25], ["Ge", "8j", 0.1557, 0.0998, 0]], "relaxed_in": "r²SCAN", "starting_structure": "a calculated one from the Materials Project"}, "values": {"log_moment_slope_with_log_volume": 2.91, "hydrostatic_bulk_modulus_GPa": 113}, "ground_state": {"method": "r²SCAN", "program": "our DFT code", "energy_above_hull_meV_per_atom": 11, "magnetic_order_without_4f_moments": "ferromagnetic", "kind_of_order_is_decided_in_this_method": false}, "notes_on_the_results": {"notes": ["With 2% less and more volume (steps of 0.02 in ln V), and the shape and atoms relaxed, in the same magnetic order, the pressure changes by +2.37 and −2.15 GPa, which is a bulk modulus of 113 GPa. Each 1% of volume changes a by 0.26%, b by 0.34% and c by 0.40%.", "The integral of the spin density's size, which is 0.16 μB per atom, changes by −4.74% when squeezed and by +6.89% when stretched, so d ln m/d ln V is 2.91. The net moment changes by −0.008 and −0.001 μB per formula unit.", "The remaining notes are on the crystal's structure and ground state.", "The crystal's relaxation began in space group C2/c with 20 atoms in the primitive cell, and ended within 0.03 Å of the higher symmetry of space group Ibam.", "The magnetic order is undecided, since the lowest states are too close to rank with confidence."]}, "run_times": {"this_property": ["Our DFT code, r²SCAN relaxation in a fixed cell, 6 runs (20 atoms, 288 k-points, spin-polarised): from 52 s (2 steps) to 1.7 min (4 steps) on 16 vCPUs, summing to 8.4 min."]}}